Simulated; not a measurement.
{"formula": "Cs3YPu2Se6", "space_group": "C2/m", "property": "effective masses", "method": {"name": "r²SCAN+rVV10 without spin–orbit coupling or phonons, as the bare bands' conductivity masses, averaged over each edge's carriers at 300 K", "program": "The DFT code and BoltzTraP2 26.3.1"}, "notes": ["A carrier's mass is the harmonic mean over directions.", "The distance to the next band is the least at one k-point, among the states within 0.1 eV of the edge.", "The moments are held in their order, which a real crystal may have lost at 300 K. Another order, even of nearly the same energy, can halve or double a heavy mass.", "Values are capped at 50 mₑ. A heavier mass is only rough, and the interpolation's noise can make it far too light.", "The magnetic cell is 4 times as large as the crystal's primitive cell. That folds the bands, so the next band can be the same one, brought from another wavevector.", "In reality an actinide's 5f bands are much changed by spin–orbit coupling and by correlation, which are left out, so the figures for any edge that is made of them are only a rough guide.", "The remaining notes are on the crystal's structure and ground state.", "A partly filled 5f shell has several states in r²SCAN, and a calculation can end in one that is up to 0.1 eV per atom above the lowest, with another gap and another ranking of the magnetic orders.", "r²SCAN puts the filled 5f levels of plutonium too high and the empty ones too low, so the real gap may be much wider than r²SCAN's.", "r²SCAN+rVV10 can choose the wrong magnetic order, or give one to a crystal that really has none."], "caution": "Some of these results are doubtful; see the notes after them.", "values": {"electron_mass_mₑ": "over 50", "electron_masses_by_direction_mₑ": {"along b": "over 50", "at 17° from [10−1]": "over 50", "at 8° from [101]": "over 50"}, "electron_density_of_states_mass_mₑ": 19, "effective_density_of_conduction_states_at_300_K_per_cm3": 2.1e+21, "distance_to_the_next_conduction_band_of_its_spin_eV": 0.0, "hole_mass_mₑ": "over 50", "hole_masses_by_direction_mₑ": {"along b": 46, "at 10° from the normal to the ab plane": "over 50", "at 10° from a": "over 50"}, "hole_density_of_states_mass_mₑ": 18, "effective_density_of_valence_states_at_300_K_per_cm3": 1.9e+21, "distance_to_the_next_valence_band_of_its_spin_eV": 0.0}, "structure": {"cell": {"a": 7.439, "b": 12.893, "c": 8.652, "beta": 106.61}, "sites": [["Cs", "2a", 0, 0, 0], ["Cs", "4g", 0, 0.3324, 0], ["Y", "2d", 0, 0.5, 0.5], ["Pu", "4h", 0, 0.1666, 0.5], ["Se", "4i", 0.2346, 0, 0.6879], ["Se", "8j", 0.2267, 0.336, 0.6876]], "relaxed_in": "r²SCAN+rVV10", "starting_structure": "a calculated one from the Alexandria database"}, "ground_state": {"method": "r²SCAN+rVV10", "program": "dft", "energy_above_hull_meV_per_atom": 2, "magnetic_order": "antiferromagnetic"}, "notes_on_the_results": {"notes": ["Electrons: 85 mₑ along b, 230 at 17° from [10−1] and 860 at 8° from [101], with a harmonic mean of 170. Their density-of-states mass, with all bands and valleys, is 19.1 mₑ. At the edge's own wavevector, the next band of its spin lies 0.02 eV higher. Among the states within 0.1 eV of the edge, that vertical distance falls to zero.", "Holes: 46.5 mₑ along b, 2300 at 10° from the normal to the ab plane and 8200 at 10° from a, with a harmonic mean of 140. Their density-of-states mass, with all bands and valleys, is 17.7 mₑ. At the edge's own wavevector, the next band of its spin lies 0.03 eV lower. Among the states within 0.1 eV of the edge, that vertical distance falls to zero.", "HSE06 puts a band edge in another valley, so the masses may differ from these.", "The gap of these bands, 0.89 eV, is well under HSE06's, 2.36, so their edges may be other states than the real ones, or have other shapes.", "A check of the slopes at some points suggests that the interpolation makes the electrons about 11% too heavy.", "A check of the slopes at some points suggests that the interpolation makes the holes about 12% too heavy.", "The remaining notes are on the crystal's structure and ground state.", "The ground state's moments on plutonium are the spins alone, without the orbital moments that spin–orbit coupling brings. The real moments on plutonium, and their order, may be quite different, or they may vanish.", "In its magnetic order, a distortion shifts atoms by up to 0.02 Å, which is averaged out in the structure that is given."], "on_the_method": {"known_error": "We have no test on magnets or on bands as narrow as its electrons' and holes', whose masses depend strongly on the functional, and whose real carriers often hop as small polarons."}}, "run_times": {"this_property": ["r²SCAN+rVV10 single point with band energies, 7 runs (48 atoms, 36 k-points, spin-polarised): from 21 min (bands at 2 k-points) to 65 min (bands at 160 k-points) on 16 vCPUs (Intel Xeon), summing to 5.0 h.", "BoltzTraP2, band interpolation and Boltzmann transport (48 atoms, 44 bands, 59 irreducible k-points): 5 s on 4 vCPUs (Intel Xeon).", "Together these used 80 vCPU-hours."]}}